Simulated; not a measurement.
{"formula": "Ti8C3As2N3", "space_group": "P-3m1", "property": "plasma frequency and Fermi velocity", "method": {"name": "r²SCAN", "program": "The DFT code and BoltzTraP2 26.3.1", "known_error": "In our tests on 28 metals, its plasma frequencies missed the measured ones by 13% in the median and were mostly too high, most of all in the magnets Fe and FeSn, at 1.7 and 2.6 times the measured."}, "notes": ["BoltzTraP2 interpolated the bands from 2670 irreducible k-points. The sums over the Fermi surface are at 300 K, without spin–orbit coupling. The plasma frequency is Drude's, unscreened. All electrons are taken to have one mean free path λ, which isn't calculated. Correlations that make electrons heavier are left out."], "values": {"plasma_frequency_eV": 2.67, "rms_fermi_velocity_1e5_m_per_s": 2.85, "resistivity_times_mean_free_path_1e-16_ohm_m2": 21.1, "lowest_plasma_frequency_eV": 2.61, "highest_plasma_frequency_eV": 2.7, "resistivity_times_mean_free_path_along_best_axis_1e-16_ohm_m2": 19.9, "resistivity_times_mean_free_path_along_worst_axis_1e-16_ohm_m2": 23.9}, "structure": {"cell": {"a": 3.107, "c": 21.722}, "sites": [["Ti", "2c", 0, 0, 0.1658], ["Ti", "2c", 0, 0, 0.3389], ["Ti", "2d", "1/3", "2/3", 0.0554], ["Ti", "2d", "1/3", "2/3", 0.4436], ["C", "1a", 0, 0, 0], ["C", "2d", "1/3", "2/3", 0.8841], ["As", "2d", "1/3", "2/3", 0.2531], ["N", "1b", 0, 0, 0.5], ["N", "2d", "1/3", "2/3", 0.6101]], "relaxed_in": "r²SCAN", "starting_structure": "a calculated one from the Open Quantum Materials Database"}, "ground_state": {"method": "r²SCAN", "program": "dft", "energy_above_hull_meV_per_atom": 69, "magnetic_order": "none"}, "notes_on_the_results": {"notes": ["The plasma frequency is 2.70 eV in the ab plane and 2.61 along c, with a root mean square of 2.67. On their own k-mesh, these sums have 0.38 states per eV and atom at the Fermi level.", "The resistivity times λ is 19.9 × 10⁻¹⁶ Ω m² in the ab plane and 23.9 along c, with a harmonic mean of 21.1."]}, "run_times": {"this_property": ["r²SCAN single point with band energies, 10 runs (16 atoms, 338 k-points): from 8 s (bands at 54 k-points) to 40 s (bands at 320 k-points) on 16 vCPUs, summing to 3.2 min.", "BoltzTraP2, band interpolation and Boltzmann transport, 5 runs (16 atoms, 9 bands): from 3 s (54 irreducible k-points) to 43 s (2,670 irreducible k-points) on 4 vCPUs (Intel Xeon), summing to 60 s.", "Together these used 55 vCPU-minutes."]}}